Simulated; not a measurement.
{"formula": "LuSBr", "space_group": "Pmmn", "property": "band gap under pressure", "method": {"name": "r²SCAN+rVV10, from cells of slightly less and more volume with the shape and atoms relaxed, at 0 K", "program": "dft", "known_error": "In our tests of r²SCAN on nine mostly stiff crystals without moments, the gap's dE/d ln V was on average 1.0 eV from the measured one and its dE/dP 7 meV per GPa, though a soft crystal's error per GPa can be many times that."}, "notes": ["Its molecules, chains or layers are only weakly bound to one another, so the modulus, and any slope per GPa, is rough.", "The remaining notes are on the crystal's structure and ground state.", "The gap in r²SCAN+rVV10 is typically 20 to 30% too narrow, by our tests."], "caution": "The crystal's structure or ground state is in some doubt; see the notes after the results.", "values": {"gap_slope_with_pressure_meV_per_GPa": -99.1, "gap_slope_with_log_volume_eV": 1.84, "least_direct_gap_slope_with_log_volume_eV": 1.84, "hydrostatic_bulk_modulus_GPa": 18.5}, "structure": {"origin_choice": 2, "cell": {"a": 3.928, "b": 5.26, "c": 7.991}, "sites": [["Lu", "2a", 0.25, 0.25, 0.1355], ["S", "2b", 0.25, 0.75, 0.0922], ["Br", "2b", 0.25, 0.75, 0.6246]], "relaxed_in": "r²SCAN+rVV10", "starting_structure": "a calculated one from the Materials Project"}, "ground_state": {"method": "r²SCAN+rVV10", "program": "dft", "energy_above_hull_meV_per_atom": 0, "band_gap_eV": 3.11, "magnetic_order": "none"}, "notes_on_the_results": {"notes": ["With 2% less and more volume (steps of 0.02 in ln V), and the shape and atoms relaxed, the pressure changes by +0.42 and −0.32 GPa, which is a bulk modulus of 18.5 GPa. Each 1% of volume changes a by 0.08%, b by 0.03% and c by 0.88%.", "The r²SCAN+rVV10 gap changes by −38 meV when squeezed and by +36 meV when stretched, so dE/d ln V is 1.84 eV and dE/dP is −99.1 meV per GPa.", "The gap stays direct, so the least direct gap has nearly the same slope.", "The remaining notes are on the crystal's structure and ground state.", "Learned potentials relaxed some other structures of this formula and put them higher, and DFT didn't calculate them, so one may still be lower."]}, "run_times": {"this_property": ["r²SCAN+rVV10 relaxation in a fixed cell, 6 runs (6 atoms, 240 k-points): from 6 s (1 step) to 14 s (4 steps) on 16 vCPUs (AMD EPYC), summing to 57 s.", "r²SCAN+rVV10 single point with band energies, 3 runs (6 atoms, 48 k-points, bands at 58 k-points): 12 to 13 s each on 4 vCPUs (AMD EPYC), summing to 37 s.", "Together these used 18 vCPU-minutes."]}}